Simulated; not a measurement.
{"formula": "CuGa2Al", "space_group": "P2_1/m", "property": "plasma frequency and Fermi velocity", "method": {"name": "r²SCAN", "program": "The DFT code and BoltzTraP2 26.3.1", "known_error": "In our tests on 28 metals, its plasma frequencies missed the measured ones by 13% in the median and were mostly too high, most of all in the magnets Fe and FeSn, at 1.7 and 2.6 times the measured."}, "notes": ["BoltzTraP2 interpolated the bands from 1271 irreducible k-points. The sums over the Fermi surface are at 300 K, without spin–orbit coupling. The plasma frequency is Drude's, unscreened. All electrons are taken to have one mean free path λ, which isn't calculated. Correlations that make electrons heavier are left out."], "structure": {"cell": {"a": 3.837, "b": 7.77, "c": 4.608, "beta": 114.31}, "sites": [["Cu", "2e", 0.2029, 0.25, 0.4072], ["Ga", "4f", 0.3551, 0.5385, 0.7122], ["Al", "2e", 0.9078, 0.25, 0.8214]], "relaxed_in": "r²SCAN", "starting_structure": "a calculated one from the Alexandria database"}, "values": {"plasma_frequency_eV": 7.94, "rms_fermi_velocity_1e5_m_per_s": 12.0, "resistivity_times_mean_free_path_1e-16_ohm_m2": 9.94, "lowest_plasma_frequency_eV": 5.73, "highest_plasma_frequency_eV": 9.06, "resistivity_times_mean_free_path_along_best_axis_1e-16_ohm_m2": 8.02, "resistivity_times_mean_free_path_along_worst_axis_1e-16_ohm_m2": 16.5}, "ground_state": {"method": "r²SCAN", "program": "dft", "energy_above_hull_meV_per_atom": 127, "magnetic_order": "none"}, "notes_on_the_results": {"notes": ["The plasma frequency is 9.06 eV along b, 8.62 along a and 5.73 normal to the ab plane, with a root mean square of 7.94. On their own k-mesh, these sums have 0.26 states per eV and atom at the Fermi level.", "The resistivity times λ is 8.02 × 10⁻¹⁶ Ω m² along b, 8.57 along a and 16.5 normal to the ab plane, with a harmonic mean of 9.94.", "The remaining notes are on the crystal's structure and ground state.", "The crystal's structure is within 0.1 Å of space group Cmcm."]}, "run_times": {"this_property": ["r²SCAN single point with band energies, 5 runs (8 atoms, 400 k-points): from 10 s (bands at 186 k-points) to 23 s (bands at 1,271 k-points) on 16 vCPUs (Intel Xeon), summing to 80 s.", "BoltzTraP2, band interpolation and Boltzmann transport, 3 runs (8 atoms, 6 bands): from 11 s (498 irreducible k-points) to 17 s (1,271 irreducible k-points) on 4 vCPUs (AMD EPYC), summing to 42 s.", "Together these used 24 vCPU-minutes."]}}